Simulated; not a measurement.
{"material": "amorphous SiO₂/largely crystalline HfO₂ with an oxide layer of 75% Sc and 25% Nb", "family": "dipole layers between amorphous silica and largely crystalline hafnia", "design": {"dopant": "Sc", "codopant": "Nb", "share": 25}, "added_cations_1e14_per_cm2": {"Nb": 1.81, "Sc": 5.44}, "method": "Learned potentials made this structure. NEP89 quenched the two films, and PET-MAD relaxed them, and then, with every mass set to 25 u, melted the middle of the stack at 5000 K, held it at 3200 K for 4.5 ps, cooled it to 1400 K in 9 ps and then to 100 K, and relaxed it. r²SCAN at 500 eV (PAW, Γ point, dipole correction) then relaxed it for up to 12 steps, towards 0.12 eV/Å. Atoms tagged 0 stayed where the potentials put them, and those tagged 2 moved as one body. The undoped stacks' and crystalline oxides' values were calculated beforehand in the DFT code, with the same PAW files. A threshold shift is the vacuum step of a blank, which is the same stack with a layer of HfO₂, less this stack's.", "check_against_measurements": "This method missed its check: for six elements, differences between mean shifts were 0.32 V off, where 0.25 was allowed and predicting no change gives 0.44. That supports a large change's direction, and not its size. The other quantities are unchecked. No measured shift was compared for Nb. Measured with Sc alone, in other stacks: −0.05 V for a whole film of its oxide, with fixed charge taken out (Adachi et al., ECS Transactions 11(4), 157, 2007).", "limits": "There is no silicon channel, gate metal or fixed charge, and the layer was put at the interface by hand. The potentials have no explicit long-range electrostatics. PET-MAD's energies favour large dipoles more than r²SCAN's do, so it probably exaggerates differences between layers. The slab's free faces can set its gap. The melt's height is fixed by an assumed volume for each oxide, which the added thickness mostly repeats.", "note": "This is one small glass. Its step scatters from glass to glass by 0.6 to 1.2 V, depending on the layer, so only the mean of many is a prediction. A state's shares are as the DFT code divides it among the atoms, and another division would give other shares.", "zero_of_the_shifts": "The blank only adds HfO₂ to HfO₂, which should shift nothing, yet its vacuum step lies 0.26 ± 0.05 V from that of the stack with no layer, for an unknown cause. So the zero of these shifts is unsure by about that much, and those from the blank were mostly more negative than the measured ones. This layer's mean shift is negative from the blank and positive from the stack with no layer, so the calculation doesn't show which way it moves a threshold.", "threshold_shift_of_all_cells_V": {"mean": -0.209, "standard_error": 0.058, "cells": 128, "mean_from_the_stack_with_no_layer": 0.055}, "r2SCAN": {"vacuum_step_hafnia_less_silica_eV": -1.282, "slab_gap_eV": 3.62, "highest_filled_state_shares": {"O": 0.92, "Si": 0.01, "Hf": 0.01, "Sc": 0.06, "Nb": 0.0}, "lowest_empty_state_shares": {"O": 0.34, "Si": 0.0, "Hf": 0.07, "Sc": 0.05, "Nb": 0.55}, "threshold_shift_V": -0.288, "largest_force_left_eV_per_angstrom": 0.095, "dopants": {"Nb": {"effective_coordination_number": 5.45, "oxygen_bond_angstrom": 1.959, "share_of_its_oxygens_on_Si": 0.33, "share_of_its_oxygens_on_Hf": 0.67}, "Sc": {"effective_coordination_number": 4.65, "oxygen_bond_angstrom": 2.075, "share_of_its_oxygens_on_Si": 0.48, "share_of_its_oxygens_on_Hf": 0.64}}, "Si_O_Si_bridges": 38, "oxygens_on_one_Si": 20, "O_O_bonds": 0}, "structure_from_the_learned_potentials": {"cell_angstrom": [10.5, 10.5, 29.0], "elements": "O Si Si O O Si Si O O Si O O O O O O Si Si O O O O O Si O O O O O Si O O Si Si Si O O O O O Si O Si O O Si O Si O O O O O O Si Si Si O Si O Si O O O O O Si Si Si O O O O O O O Hf O O Hf Hf O Hf O Hf O O Hf O O O Hf O O Hf O Hf O O Hf O O O O Hf O O O Hf Hf O O O Hf O Hf O Hf O O O Hf O Hf O Hf O O O Hf O O Hf O O Hf O Hf O O O Hf O O Sc O Sc O O O O O O O O O Sc O Sc O Nb Nb Sc Sc O O", "tags": "0111011010010010000011001111000001011000110100110100011000110100110110001221211212112121121222211112112222122112222121112112211212111221221121221111111111111111111111", "positions_angstrom": [[3.617, 1.126, 7.427], [1.912, 10.45, 10.148], [4.489, 8.421, 12.885], [8.662, 1.517, 10.412], [2.63, 7.328, 5.6], [5.946, 5.88, 12.494], [2.762, 1.878, 11.788], [6.095, 4.151, 5.837], [7.775, 2.478, 16.203], [1.507, 3.139, 6.223], [9.418, 0.23, 6.054], [2.063, 8.807, 9.899], [2.141, 4.634, 5.984], [0.182, 6.115, 6.046], [6.364, 2.89, 10.139], [10.441, 2.784, 5.891], [6.279, 2.517, 6.027], [1.749, 6.162, 6.376], [7.219, 9.412, 6.906], [8.988, 1.961, 7.977], [2.079, 0.375, 11.739], [5.289, 9.671, 16.343], [2.459, 2.173, 5.326], [8.832, 9.543, 7.007], [4.962, 4.666, 12.899], [4.454, 8.326, 11.221], [5.898, 6.269, 10.876], [7.865, 9.646, 16.351], [9.32, 8.074, 6.61], [2.61, 7.685, 8.696], [4.846, 8.746, 6.367], [6.202, 2.205, 7.626], [6.778, 5.261, 6.828], [4.036, 9.27, 17.267], [9.443, 6.507, 6.982], [0.554, 0.692, 9.631], [9.321, 5.784, 20.003], [1.699, 2.822, 7.818], [9.465, 6.393, 8.614], [7.808, 2.2, 5.576], [8.6, 9.547, 14.865], [5.526, 7.222, 13.355], [3.26, 8.761, 6.143], [9.237, 6.723, 11.24], [5.09, 1.649, 5.311], [9.194, 1.832, 6.352], [3.058, 1.106, 9.687], [2.148, 6.796, 14.217], [9.324, 9.931, 8.505], [8.692, 4.243, 10.319], [3.969, 6.852, 9.009], [2.619, 8.9, 7.621], [6.53, 4.688, 8.327], [8.363, 8.044, 14.246], [7.866, 2.919, 10.846], [3.077, 2.262, 8.454], [6.088, 8.315, 7.273], [6.265, 6.781, 6.783], [9.564, 5.655, 10.094], [2.184, 3.06, 10.784], [3.602, 1.123, 5.796], [4.336, 1.886, 12.259], [8.343, 5.433, 6.483], [1.749, 6.509, 7.984], [3.075, 8.022, 13.652], [7.61, 0.195, 14.197], [5.746, 3.326, 8.704], [9.514, 0.919, 9.153], [5.141, 7.451, 10.028], [5.972, 8.356, 8.906], [3.092, 10.142, 5.293], [4.138, 3.494, 8.554], [8.732, 6.914, 16.979], [0.248, 7.925, 21.683], [0.296, 9.676, 23.638], [0.512, 7.019, 14.305], [1.662, 9.674, 22.163], [1.038, 4.906, 17.626], [5.086, 9.856, 13.203], [6.911, 2.668, 22.182], [0.346, 7.956, 19.562], [5.5, 0.922, 21.693], [5.088, 4.366, 19.599], [6.687, 2.694, 19.964], [9.503, 4.418, 23.274], [1.345, 9.66, 20.03], [8.355, 9.672, 23.703], [0.15, 4.36, 19.416], [4.137, 2.49, 19.618], [8.022, 4.417, 21.895], [4.367, 9.802, 18.852], [6.911, 6.168, 22.181], [3.098, 9.672, 23.698], [8.357, 6.172, 23.703], [1.662, 2.673, 22.16], [6.652, 9.641, 20.025], [5.244, 7.818, 19.533], [9.053, 5.326, 15.047], [10.28, 4.406, 12.809], [6.914, 9.67, 22.177], [4.123, 6.171, 19.751], [1.522, 1.276, 17.787], [5.541, 2.668, 23.654], [5.495, 4.417, 21.695], [1.661, 6.174, 22.163], [2.777, 7.925, 21.879], [0.652, 5.24, 10.386], [8.025, 7.92, 21.89], [9.501, 7.92, 23.273], [4.115, 3.218, 13.97], [6.645, 6.264, 20.12], [5.497, 7.913, 21.695], [8.356, 2.667, 23.707], [9.503, 0.921, 23.272], [5.542, 6.166, 23.654], [0.477, 1.047, 19.491], [0.246, 4.423, 21.682], [5.486, 0.992, 19.465], [6.647, 4.635, 18.278], [9.094, 4.571, 17.907], [0.298, 2.674, 23.639], [3.195, 2.51, 17.568], [3.728, 4.396, 18.032], [4.244, 4.422, 23.275], [5.54, 9.67, 23.644], [0.072, 6.128, 16.274], [1.417, 6.221, 19.886], [2.779, 0.922, 21.877], [8.881, 8.004, 19.385], [4.244, 7.921, 23.275], [3.232, 3.039, 15.701], [2.251, 2.798, 13.128], [7.86, 2.947, 18.162], [2.775, 4.426, 21.879], [0.297, 6.172, 23.64], [7.928, 9.41, 18.357], [0.25, 0.928, 21.681], [4.246, 0.92, 23.274], [4.975, 1.606, 17.395], [9.521, 2.481, 19.253], [8.028, 0.92, 21.887], [6.466, 0.796, 16.071], [3.099, 2.673, 23.69], [3.098, 6.175, 23.695], [6.159, 0.974, 12.866], [9.869, 10.174, 18.356], [7.617, 3.787, 14.469], [0.748, 7.73, 17.551], [2.298, 6.258, 15.748], [5.703, 2.037, 14.522], [7.433, 5.545, 13.051], [1.433, 2.811, 20.018], [4.01, 7.693, 17.729], [2.347, 5.63, 13.043], [6.672, 7.706, 18.095], [7.183, 0.858, 18.167], [7.323, 6.586, 15.438], [2.679, 9.697, 16.573], [9.31, 6.422, 13.158], [10.143, 9.891, 15.161], [1.343, 4.422, 11.962], [8.032, 6.152, 18.692], [2.749, 6.113, 18.018], [0.778, 9.895, 16.77], [7.515, 2.69, 12.429], [6.393, 4.922, 15.393]]}, "structure_after_r2SCAN": {"cell_angstrom": [10.5, 10.5, 29.0], "elements": "O Si Si O O Si Si O O Si O O O O O O Si Si O O O O O Si O O O O O Si O O Si Si Si O O O O O Si O Si O O Si O Si O O O O O O Si Si Si O Si O Si O O O O O Si Si Si O O O O O O O Hf O O Hf Hf O Hf O Hf O O Hf O O O Hf O O Hf O Hf O O Hf O O O O Hf O O O Hf Hf O O O Hf O Hf O Hf O O O Hf O Hf O Hf O O O Hf O O Hf O O Hf O Hf O O O Hf O O Sc O Sc O O O O O O O O O Sc O Sc O Nb Nb Sc Sc O O", "tags": "0111011010010010000011001111000001011000110100110100011000110100110110001221211212112121121222211112112222122112222121112112211212111221221121221111111111111111111111", "positions_angstrom": [[3.617, 1.126, 7.427], [1.901, 10.406, 10.125], [4.569, 8.511, 12.786], [8.713, 1.528, 10.408], [2.63, 7.328, 5.6], [6.027, 5.964, 12.4], [2.802, 1.867, 11.53], [6.095, 4.151, 5.837], [7.894, 2.611, 15.874], [1.507, 3.139, 6.223], [9.418, 0.23, 6.054], [2.036, 8.768, 9.897], [2.141, 4.634, 5.984], [0.182, 6.115, 6.046], [6.418, 2.868, 10.112], [10.441, 2.784, 5.891], [6.279, 2.517, 6.027], [1.749, 6.162, 6.376], [7.219, 9.412, 6.906], [8.988, 1.961, 7.977], [2.05, 0.388, 11.688], [5.402, 9.806, 16.024], [2.459, 2.173, 5.326], [8.832, 9.543, 7.007], [5.063, 4.732, 12.763], [4.462, 8.353, 11.149], [5.956, 6.311, 10.793], [7.974, 9.796, 15.992], [9.32, 8.074, 6.61], [2.61, 7.685, 8.696], [4.846, 8.746, 6.367], [6.202, 2.205, 7.626], [6.778, 5.261, 6.828], [4.136, 9.412, 16.931], [9.443, 6.507, 6.982], [0.594, 0.688, 9.546], [9.533, 5.998, 19.62], [1.699, 2.822, 7.818], [9.465, 6.393, 8.614], [7.808, 2.2, 5.576], [8.706, 9.706, 14.51], [5.609, 7.308, 13.274], [3.26, 8.761, 6.143], [9.37, 6.767, 11.12], [5.09, 1.649, 5.311], [9.194, 1.832, 6.352], [3.107, 1.048, 9.688], [2.254, 6.858, 14.014], [9.324, 9.931, 8.505], [8.751, 4.256, 10.219], [3.969, 6.852, 9.009], [2.619, 8.9, 7.621], [6.53, 4.688, 8.327], [8.462, 8.194, 13.937], [7.938, 2.963, 10.776], [3.077, 2.262, 8.454], [6.088, 8.315, 7.273], [6.265, 6.781, 6.783], [9.649, 5.64, 10.033], [2.233, 3.064, 10.53], [3.602, 1.123, 5.796], [4.369, 1.923, 12.018], [8.343, 5.433, 6.483], [1.749, 6.509, 7.984], [3.154, 8.124, 13.52], [7.709, 0.335, 13.842], [5.746, 3.326, 8.704], [9.534, 0.918, 9.136], [5.147, 7.46, 9.991], [5.972, 8.356, 8.906], [3.092, 10.142, 5.293], [4.138, 3.494, 8.554], [8.858, 7.086, 16.643], [0.389, 8.068, 21.309], [0.438, 9.82, 23.264], [0.63, 7.115, 14.133], [1.804, 9.818, 21.789], [1.24, 4.944, 17.344], [5.179, 9.949, 13.026], [7.053, 2.811, 21.808], [0.468, 8.044, 19.215], [5.642, 1.066, 21.319], [5.26, 4.516, 19.236], [6.841, 2.836, 19.6], [9.644, 4.562, 22.9], [1.45, 9.777, 19.654], [8.497, 9.815, 23.33], [0.306, 4.478, 19.088], [4.286, 2.649, 19.306], [8.164, 4.561, 21.521], [4.467, 9.96, 18.507], [7.053, 6.312, 21.807], [3.24, 9.816, 23.324], [8.498, 6.315, 23.329], [1.804, 2.817, 21.787], [6.776, 9.778, 19.651], [5.38, 7.967, 19.164], [9.17, 5.428, 14.802], [10.373, 4.448, 12.64], [7.056, 9.813, 21.803], [4.289, 6.311, 19.402], [1.656, 1.37, 17.437], [5.683, 2.811, 23.28], [5.637, 4.561, 21.321], [1.803, 6.318, 21.789], [2.919, 8.068, 21.505], [0.73, 5.201, 10.206], [8.167, 8.063, 21.516], [9.643, 8.064, 22.899], [4.146, 3.256, 13.717], [6.801, 6.431, 19.752], [5.638, 8.057, 21.321], [8.497, 2.811, 23.333], [9.645, 1.065, 22.898], [5.684, 6.31, 23.28], [0.605, 1.158, 19.112], [0.387, 4.566, 21.308], [5.617, 1.135, 19.108], [6.848, 4.781, 17.948], [9.282, 4.748, 17.528], [0.44, 2.817, 23.265], [3.296, 2.669, 17.312], [3.945, 4.544, 17.668], [4.386, 4.565, 22.902], [5.682, 9.814, 23.27], [0.169, 6.162, 16.044], [1.593, 6.348, 19.548], [2.921, 1.066, 21.503], [9.006, 8.184, 19.03], [4.386, 8.064, 22.902], [3.268, 3.14, 15.432], [2.284, 2.832, 12.868], [8.021, 3.092, 17.818], [2.917, 4.57, 21.506], [0.439, 6.315, 23.266], [8.055, 9.557, 17.984], [0.392, 1.071, 21.308], [4.387, 1.064, 22.9], [5.069, 1.747, 17.079], [9.672, 2.638, 18.897], [8.17, 1.064, 21.513], [6.556, 0.933, 15.752], [3.24, 2.816, 23.316], [3.24, 6.318, 23.321], [6.22, 1.073, 12.598], [9.976, 10.353, 17.954], [7.764, 3.959, 14.249], [0.858, 7.813, 17.217], [2.453, 6.276, 15.508], [5.72, 2.101, 14.258], [7.532, 5.693, 12.901], [1.599, 2.928, 19.633], [4.137, 7.841, 17.394], [2.438, 5.713, 12.816], [6.799, 7.841, 17.705], [7.304, 1.012, 17.819], [7.335, 6.784, 15.155], [2.785, 9.797, 16.206], [9.433, 6.565, 13.018], [10.246, 10.062, 14.783], [1.428, 4.434, 11.799], [8.189, 6.317, 18.33], [2.91, 6.229, 17.679], [0.886, 10.021, 16.39], [7.606, 2.826, 12.353], [6.521, 5.098, 15.216]]}, "run_times": ["melt and quench of 2 cells with the learned potential PET-MAD, 64 runs (166 atoms): 2,977 to 4,756 s each on 4 vCPUs (AMD EPYC, Intel Xeon).", "r²SCAN relaxation, 128 runs (166 atoms): 106 to 1,069 s each on 16 vCPUs (AMD EPYC, Intel Xeon).", "HSE06 single point, 4 runs (166 atoms): 467 to 502 s each on 16 vCPUs (AMD EPYC)."]}